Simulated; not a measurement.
{"formula": "Sr4PdSn", "space_group": "C2/c", "property": "Mössbauer parameters", "of": {"nucleus": "119Sn"}, "method": {"name": "r²SCAN", "program": "dft", "known_error": "In our tests its isomer shifts missed 27 measured ones by 0.12 mm/s on average, and its splittings were typically a quarter off, and too large for tin(II)."}, "notes": ["The parameters are for atoms at rest. Velocities are for the γ ray of 23.87 keV. The splitting has the sign of eQVzz, for the excited level's tabulated quadrupole moment Q of −132 mb (Stone, IAEA, INDC(NDS)-0833, 2021).", "The isomer shift is against CaSnO₃ or SnO₂, from the density at the nucleus by a straight line that is fitted to the measured shifts of 27 sites. How well it ranks similar crystals hasn't been tested.", "Spin–orbit coupling is left out, which can move the gradients at and beside Sn. In our tests it moved some heavy elements' by next to nothing, and Bi's in Bi₂Se₃ by over half."], "structure": {"cell": {"a": 10.143, "b": 14.918, "c": 7.288, "beta": 123.67}, "sites": [["Sr", "8f", 0.1198, 0.1787, 0.0901], ["Sr", "8f", 0.2115, 0.4448, 0.279], ["Pd", "4e", 0, 0.0046, 0.25], ["Sn", "4e", 0, 0.6347, 0.25]], "relaxed_in": "r²SCAN", "starting_structure": "a calculated one from the Alexandria database"}, "values": {"sites": {"Sn": {"isomer_shift_mm_per_s": 1.94, "quadrupole_splitting_mm_per_s": -0.85, "Vzz_1e21_V_per_m2": 10.2, "asymmetry": 0.1, "Vzz_axis": "at 55° to its shortest bond (to Sr)"}}}, "ground_state": {"method": "r²SCAN", "program": "dft", "energy_above_hull_meV_per_atom": 86, "magnetic_order": "none"}, "notes_on_the_results": {"notes": ["By Löwdin's projections, Sn's valence shell holds 1.35 s and 3.37 p electrons, of which the p orbital along the axis of Vzz holds 1.06 electrons, and the two across it 1.16 each on average. These counts move charge from anions to cations, so they compare only between sites with like neighbours, and to about 0.03 electron. In our tests an imbalance of under 0.2 electron followed the gradient poorly. In a few test crystals an s electron was worth about +3.6 mm/s of shift, and a p electron −0.4."]}, "run_times": {"this_property": ["r²SCAN single point with electric field gradients, 2 runs (12 atoms): 18 s (245 k-points) and 21 s (441 k-points) on 16 vCPUs (AMD EPYC).", "r²SCAN single point (12 atoms, 245 k-points): 38 s on 16 vCPUs (Intel Xeon).", "Together these used 21 vCPU-minutes."]}}